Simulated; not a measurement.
{"material": "amorphous Al₅₈Bi₄₂ oxide", "family": "optical oxide films and glasses", "design": {"base": "Al", "second": "Bi", "second_percent": 42, "third": null, "third_percent": 0, "fourth": null, "fourth_percent": 0}, "nominal_atomic_percent": {"Al": 23.2, "Bi": 16.8, "O": 60.0}, "method": "One cell of this glass, which learned potentials quenched from the melt and DFT then relaxed. One cell's values scatter about the glass's. Springs kept the hot anions from pairing. So fast a quench leaves more disorder than a real glass has, and the composition may really crystallise or unmix. VASP then calculated the cells in r²SCAN+rVV10 at one k-point, without spin. A cell counts as relaxed if no force is over 0.15 eV/Å. A learned potential proposes how the ions follow a strain or a field, and directions in which it slides are pinned. That can leave one cell's modulus a fifth too high. The moduli are Voigt's averages, an upper bound. Neighbours are counted within 1.32 times the cation's usual distance to its three nearest anions, and their means are over the cations. The mean bond length averages each kind of bond's median. The formation energy is from the elements' crystals and molecules, whose runs had their own cutoff and k-meshes, with no correction. The electrons' responses are plain r²SCAN's. ε∞ and the Born charges are from our DFT code, by perturbation theory on a 3×3×3 mesh, and the ions' part of κ from its r²SCAN+rVV10 forces at one k-point. For the charges and the ions' part, our DFT code first relaxed each cell's atoms and volume again, in r²SCAN+rVV10. ε∞, the other values and any relaxed structure shown are of the cells as VASP had relaxed them. The spectrum is VASP's, of independent electrons on a 2×2×2 mesh, with the empty bands raised by HSE06's shift. Tauc's line is fitted where α is 30,000 to 200,000 per cm, and no gap is given where it ends well below the cells' lowest transitions. The index is at 633 nm, from our DFT code's ε∞, with that spectrum's dispersion.", "check_against_measurements": {"summary": "Against measurements on dense films and bulk glasses of oxides and oxynitrides, this method's mean error, and its root-mean-square error in a change, were: density 1% low and 5% (45 cases); Young's modulus 18% low and 21% (29 cases); index 1% high and 3% (34 cases); dielectric constant κ 3% low and 37% (76 cases); Tauc gap 13% low and 23% (31 cases, and 1 with no value). Over amorphous materials of all sorts, they were 1% high and 2% for 50 bond lengths, and 1% high and 13% for 53 coordination numbers. No formation energy or thermal conductivity was compared. Those cases had ε∞, the Born charges and the forces from VASP, so the index and κ with our DFT code's haven't been compared with measurements.", "properties": {"density": {"bar": "met", "least_change_taken_as_resolved": "12%"}, "Young's modulus": {"bar": "missed, with an error in a change of 21% (23% among films), against a bar of 11% and 64% for predicting no change", "least_change_taken_as_resolved": "26%"}, "refractive index": {"bar": "missed, with an error in a change of 4.1% among films, against a bar of 3.5% and 19% for predicting no change", "least_change_taken_as_resolved": "7%"}, "dielectric constant κ": {"bar": "missed, with an error in a change of 37% (45% among films), against a bar of 15% and 90% for predicting no change", "least_change_taken_as_resolved": "57%"}, "Tauc gap": {"bar": "missed, with an error in a change of 23%, against a bar of 9% and 39% for predicting no change", "least_change_taken_as_resolved": "26%"}, "mean bond length": {"bar": "missed, with an error in a change of 2.7% among films, against a bar of 2% and 22% for predicting no change", "least_change_taken_as_resolved": "4%"}, "mean coordination number": {"bar": "missed, with an error in a change of 13% (15% among films), against a bar of 10% and 69% for predicting no change", "least_change_taken_as_resolved": "17%"}}}, "atoms_in_the_cell": {"Al": 23, "Bi": 17, "O": 60}, "density_g_per_cm3": 6.096, "youngs_modulus_gpa": 82.875, "mean_coordination": 4.625, "mean_bond_length_angstrom": 2.03, "formation_energy_ev_per_atom": -2.416, "static_dielectric_constant": 22.602, "refractive_index": 2.046, "tauc_gap_ev": 3.685, "bulk_modulus_gpa": 68.621, "shear_modulus_gpa": 31.906, "electronic_dielectric_constant": 3.99, "hse06_gap_between_levels_at_gamma_ev": 4.169, "failures": [], "structure_from_the_learned_potential": {"cubic_cell_side_angstrom": 11.205, "positions_angstrom": {"Al": [[9.332, 5.75, 5.518], [3.586, 0.397, 2.003], [7.132, 1.075, 7.585], [10.882, 3.826, 1.628], [3.233, 5.749, 11.167], [3.487, 2.67, 4.149], [8.777, 9.533, 6.744], [7.208, 7.929, 4.626], [7.921, 1.075, 10.56], [6.675, 7.718, 7.732], [6.006, 9.89, 9.871], [2.554, 3.143, 1.37], [4.354, 7.315, 5.681], [4.989, 6.946, 2.818], [4.313, 5.678, 7.975], [4.6, 10.046, 7.199], [10.442, 0.279, 6.501], [2.356, 3.469, 6.941], [1.713, 0.321, 7.793], [8.626, 1.568, 2.236], [8.624, 2.578, 5.136], [6.893, 3.67, 9.464], [8.819, 6.011, 8.665]], "Bi": [[6.019, 4.192, 6.079], [2.824, 9.549, 10.247], [10.24, 9.193, 3.406], [10.115, 10.037, 9.544], [11.161, 7.082, 11.174], [8.367, 5.348, 2.643], [3.667, 1.702, 9.802], [10.435, 3.33, 9.499], [6.485, 9.51, 1.806], [0.303, 11.107, 1.165], [0.745, 1.49, 4.264], [1.303, 5.843, 3.958], [0.902, 6.635, 7.513], [2.789, 9.167, 3.681], [6.134, 6.538, 11.063], [5.729, 3.015, 1.658], [6.077, 0.467, 4.578]], "O": [[2.145, 3.072, 5.221], [2.995, 10.279, 7.871], [0.925, 7.922, 3.638], [11.059, 6.062, 5.626], [0.672, 10.609, 3.276], [5.914, 4.408, 8.257], [8.616, 6.871, 4.321], [6.519, 4.47, 2.949], [0.957, 2.676, 1.866], [4.186, 6.104, 9.693], [9.546, 8.729, 8.066], [5.623, 0.303, 7.106], [7.8, 1.653, 3.831], [7.389, 1.514, 0.979], [5.689, 9.108, 8.306], [11.037, 5.365, 2.502], [2.919, 1.082, 3.523], [5.585, 8.604, 10.99], [1.055, 0.354, 6.035], [7.458, 8.475, 6.317], [3.111, 6.741, 6.923], [5.506, 6.645, 7.016], [3.932, 4.259, 6.887], [4.419, 6.132, 1.274], [8.493, 5.809, 6.986], [7.518, 7.109, 9.134], [4.695, 11.025, 10.18], [10.06, 1.806, 5.707], [7.554, 10.624, 10.145], [8.521, 0.02, 7.272], [10.511, 6.176, 9.109], [9.384, 3.133, 2.187], [6.753, 7.203, 2.037], [7.397, 2.431, 6.437], [11.141, 0.071, 8.138], [6.186, 3.945, 11.036], [2.751, 4.094, 11.162], [9.973, 10.023, 5.563], [2.627, 10.257, 1.376], [8.509, 4.382, 9.412], [2.368, 1.978, 7.874], [0.667, 8.797, 9.861], [7.079, 1.911, 9.186], [3.468, 3.72, 2.758], [3.431, 7.039, 4.035], [2.002, 0.344, 9.868], [5.776, 6.927, 4.495], [8.853, 4.267, 4.678], [5.072, 2.444, 4.824], [4.418, 9.112, 5.713], [1.277, 4.6, 7.722], [1.972, 6.923, 0.127], [7.293, 9.486, 3.829], [10.787, 9.102, 1.186], [3.431, 1.685, 0.831], [9.623, 0.162, 2.233], [9.595, 1.584, 10.452], [4.668, 8.696, 2.536], [10.811, 4.382, 11.199], [5.251, 0.198, 2.549]]}}, "structure_relaxed_by_dft": {"cubic_cell_side_angstrom": 11.182, "positions_angstrom": {"Al": [[9.307, 5.747, 5.508], [3.587, 0.403, 1.995], [7.114, 1.08, 7.563], [10.86, 3.793, 1.623], [3.229, 5.749, 11.157], [3.477, 2.681, 4.143], [8.761, 9.509, 6.722], [7.196, 7.925, 4.6], [7.921, 1.064, 10.538], [6.662, 7.702, 7.706], [6.009, 9.85, 9.845], [2.541, 3.142, 1.343], [4.336, 7.303, 5.665], [4.991, 6.923, 2.813], [4.297, 5.67, 7.961], [4.584, 10.03, 7.189], [10.424, 0.28, 6.495], [2.353, 3.468, 6.937], [1.708, 0.319, 7.806], [8.601, 1.55, 2.234], [8.603, 2.577, 5.119], [6.855, 3.647, 9.455], [8.776, 5.981, 8.643]], "Bi": [[6.027, 4.218, 6.071], [2.832, 9.502, 10.253], [10.189, 9.212, 3.376], [10.096, 10.0, 9.535], [11.133, 7.072, 0.001], [8.359, 5.361, 2.627], [3.693, 1.69, 9.771], [10.432, 3.352, 9.458], [6.48, 9.493, 1.777], [0.32, 11.118, 1.132], [0.746, 1.484, 4.258], [1.325, 5.831, 3.985], [0.881, 6.643, 7.529], [2.763, 9.152, 3.66], [6.131, 6.495, 11.032], [5.712, 3.002, 1.701], [6.047, 0.452, 4.57]], "O": [[2.133, 3.084, 5.212], [2.988, 10.25, 7.879], [0.912, 7.907, 3.626], [11.028, 6.063, 5.646], [0.686, 10.6, 3.253], [5.885, 4.417, 8.262], [8.615, 6.877, 4.302], [6.479, 4.533, 2.956], [0.95, 2.614, 1.81], [4.177, 6.119, 9.683], [9.527, 8.688, 8.037], [5.597, 0.318, 7.093], [7.776, 1.642, 3.825], [7.372, 1.507, 0.972], [5.684, 9.092, 8.279], [11.043, 5.318, 2.512], [2.926, 1.086, 3.518], [5.574, 8.574, 10.965], [1.061, 0.347, 6.033], [7.442, 8.454, 6.293], [3.091, 6.722, 6.897], [5.488, 6.633, 6.998], [3.924, 4.256, 6.863], [4.429, 6.103, 1.274], [8.434, 5.779, 6.964], [7.491, 7.093, 9.117], [4.707, 10.986, 10.17], [10.04, 1.803, 5.692], [7.561, 10.578, 10.137], [8.496, 0.014, 7.255], [10.47, 6.128, 9.084], [9.363, 3.111, 2.186], [6.768, 7.216, 2.049], [7.392, 2.435, 6.429], [11.114, 0.075, 8.131], [6.129, 3.925, 11.021], [2.727, 4.096, 11.115], [9.961, 10.001, 5.547], [2.618, 10.256, 1.354], [8.47, 4.363, 9.402], [2.378, 1.972, 7.862], [0.683, 8.741, 9.816], [7.059, 1.893, 9.172], [3.438, 3.722, 2.74], [3.43, 7.006, 4.021], [1.995, 0.344, 9.86], [5.771, 6.918, 4.492], [8.834, 4.266, 4.662], [5.073, 2.454, 4.786], [4.402, 9.104, 5.699], [1.269, 4.582, 7.741], [1.985, 6.933, 0.193], [7.287, 9.494, 3.825], [10.765, 9.079, 1.146], [3.473, 1.708, 0.833], [9.591, 0.135, 2.23], [9.598, 1.559, 10.425], [4.657, 8.678, 2.523], [10.784, 4.396, 0.005], [5.254, 0.208, 2.525]]}}, "run_times": ["melt and quench on the learned potential PET-MAD-S 1.6, 5 runs (100 atoms): 4,340 to 6,376 s each on 4 vCPUs (AMD EPYC, Intel Xeon).", "r²SCAN response to a field in our DFT code, 8 runs (100 atoms): 24 to 38 s each on one H100.", "r²SCAN+rVV10 relaxation in our DFT code, 4 runs (100 atoms): 52 to 70 s each on 8 vCPUs (AMD EPYC, Intel Xeon).", "r²SCAN+rVV10 force constants in our DFT code, along moves proposed by the learned potential PET-MAD-S 1.6, 4 runs (100 atoms): 158 to 285 s each on 8 vCPUs (AMD EPYC, Intel Xeon)."]}